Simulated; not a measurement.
{"formula": "Ag3BiF8", "space_group": "P2", "property": "magnetic ground state among collinear orders", "method": {"name": "r²SCAN", "program": "dft", "known_error": "On oxides and halides that come out as metals without a U in our tests, it told rightly whether a magnet has a net moment or is an antiferromagnet in 25 of 44, and gave moments to 32 of 38 that have no magnetic order. Its competing phases and elements may have used any of our builds. Put on one zero, their energies agreed within 0.13 meV per atom in nine of ten, but about one magnetic run in fifty ended in another state."}, "notes": ["The moments are spins alone, and a site's is that within a sphere whose radius is about 0.4 of its atom's shortest bond.", "A label such as Ag2 counts that element's sites, in the structure's order.", "The values with spin–orbit coupling rest on a further run, with no atom moved and the spins started along c. All the others leave it out.", "Without a U, r²SCAN can turn an insulating oxide or halide with moments into a metal.", "r²SCAN can give a metal moments that are too large, or that the real one lacks, and can choose the wrong order."], "caution": "Some of these results are doubtful; see the notes after them.", "structure": {"cell": {"a": 5.564, "b": 7.062, "c": 6.303, "beta": 116}, "sites": [["Ag", "1a", 0, 0, 0], ["Ag", "1b", 0, 0.2503, 0.5], ["Ag", "1c", 0.5, 0.4784, 0], ["Bi", "1b", 0, 0.7447, 0.5], ["F", "2e", 0.1918, 0.9987, 0.3849], ["F", "2e", 0.2078, 0.2547, 0.8721], ["F", "2e", 0.2092, 0.7069, 0.9006], ["F", "2e", 0.2695, 0.5131, 0.5404]], "relaxed_in": "r²SCAN", "starting_structure": "a calculated one from the Alexandria database"}, "values": {"magnetic_order": "ferromagnetic", "kind_of_order_is_decided_in_this_method": true, "net_moment_μB_per_formula_unit": 2.0, "magnetisation_T": 0.1, "site_moments_μB": {"Ag2": 0.48, "Ag3": 0.48, "Ag1": 0.24, "F2": 0.2, "F3": 0.08, "F1": 0.06}, "spin_polarisation_at_fermi_level_percent": -100, "whole_band_gap_of_the_insulating_spin_eV": 4.03, "with_spin_orbit": {"sizes_of_spin_moments_μB": {"Ag": {"from": 0.24, "to": 0.48}, "F": {"from": 0.03, "to": 0.2}}, "net_spin_moment_μB_per_formula_unit": 1.97}, "without_it_on_the_same_k_points": {"sizes_of_spin_moments_μB": {"Ag": {"from": 0.24, "to": 0.48}, "F": {"from": 0.03, "to": 0.2}}, "net_spin_moment_μB_per_formula_unit": 2.0}, "list_of_orders_from_another_structure_or_filling": [{"order": "parallel spins", "energy_meV_per_magnetic_atom": 0}, {"order": "spins opposed in half of the Ag–Ag pairs at 3.57 Å, none at 4.37 Å, none at 4.53 Å and half at 5.28 Å", "energy_meV_per_magnetic_atom": 8.5}, {"order": "spins opposed in none of the Ag–Ag pairs at 3.57 Å and all at 5.28 Å (0.4 μB on only 2/3 of the Ag)", "energy_meV_per_magnetic_atom": 9.4}, {"order": "spins opposed in none of the Ag–Ag pairs at 3.57 Å, none at 4.37 Å, all at 4.53 Å and none at 5.28 Å", "energy_meV_per_magnetic_atom": 12.2}]}, "ground_state": {"method": "r²SCAN", "program": "dft", "energy_above_hull_meV_per_atom": 123}, "notes_on_the_results": {"notes": ["By their coarse meshes of k-points, the list's energies can be several meV off.", "The runs in the list of orders had another structure, spin state or filling of the orbitals than the ground state, so their energies don't measure the coupling of its spins.", "The polarisation is averaged over about 0.1 eV, and is negative since it favours the minority spin.", "The crystal's relaxation began in space group C222 with 12 atoms in the primitive cell, and didn't keep that symmetry.", "The pairs that F bridges at over 140° are Ag–F–Ag at 4.38 Å (143°) and 4.62 Å (152°).", "This is the lowest state found from 12 collinear starts. The list's distances and energies, per Ag, are from rougher runs with fewer k-points, on the structure to which parallel spins first relaxed. With the two compared states relaxed and with the full k-points, the best other state (spins opposed in none of the pairs at 3.57 Å and all at 5.28 Å) lies 6.5 meV per Ag higher. The list leaves out further states, from +12.7 up.", "Parallel spins gain 45 meV per Ag by a distortion that changes the crystal's symmetry, to which an opposed order led, and the comparison allows for that.", "It is a half-metal, with its gap in the majority spin."]}}